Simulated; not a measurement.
{"formula": "C10H6N2O4", "space_group": "P-1", "property": "point defect", "of": {"defect": "H vacancy", "site": ["H", "2i", 0.0692, 0.1127, 0.4519]}, "method": {"name": "HSE06 supercell at one k-point, with the atoms held where r²SCAN+rVV10 left them after a search in PBEsol, and corrected for its size", "program": "VASP 6.6.1, with our DFT code for the band gap and the permittivities, and pydefect 0.10.1 for the correction"}, "notes": ["Only the nearest neighbours are listed, so longer bonds may be left out.", "The remaining notes are on the crystal's structure and ground state.", "In a crystal of molecules, the gap in r²SCAN+rVV10 was typically 35 to 45% narrower than by G₀W₀ in our tests."], "caution": "Some of these results are doubtful; see the notes after them.", "values": {"host_band_gap_eV": 2.84, "stable_charges": [1, 0, -1], "transition_levels": [{"charges": "+1/0", "above_valence_band_eV": 0.75, "below_conduction_band_eV": 2.09}, {"charges": "0/-1", "above_valence_band_eV": 2.68, "below_conduction_band_eV": 0.15}]}, "structure": {"cell": {"a": 7.494, "b": 7.036, "c": 9.085, "alpha": 111.64, "beta": 104.01, "gamma": 91.12}, "sites": [["C", "2i", 0.0243, 0.192, 0.2433], ["C", "2i", 0.0602, 0.3358, 0.177], ["C", "2i", 0.0997, 0.2274, 0.4065], ["C", "2i", 0.1722, 0.5161, 0.2766], ["C", "2i", 0.2165, 0.4107, 0.5133], ["C", "2i", 0.2526, 0.5579, 0.4452], ["C", "2i", 0.3006, 0.468, 0.6851], ["C", "2i", 0.3696, 0.7424, 0.5438], ["C", "2i", 0.417, 0.6471, 0.7798], ["C", "2i", 0.4511, 0.7816, 0.7063], ["H", "2i", 0.0009, 0.6967, 0.952], ["H", "2i", 0.0692, 0.1127, 0.4519], ["H", "2i", 0.0653, 0.95, 0.8345], ["H", "2i", 0.2041, 0.6288, 0.2285], ["H", "2i", 0.3965, 0.8512, 0.4907], ["H", "2i", 0.4818, 0.6819, 0.908], ["O", "2i", 0.2071, 0.159, 0.6979], ["O", "2i", 0.293, 0.4278, 0.9242], ["O", "2i", 0.3349, 0.0112, 0.0551], ["O", "2i", 0.4021, 0.9061, 0.2556], ["N", "2i", 0.2648, 0.3424, 0.7747], ["N", "2i", 0.4203, 0.0322, 0.1943]], "relaxed_in": "r²SCAN+rVV10", "starting_structure": "a measured one from the Crystallography Open Database"}, "ground_state": {"method": "r²SCAN+rVV10", "program": "our DFT code", "energy_above_hull_meV_per_atom": 511, "magnetic_order": "none"}, "notes_on_the_results": {"notes": ["Charges from +3 to −1 were calculated, in a supercell of 88 atoms whose images lie 9.2 Å apart. There, at one mean-value k-point, away from Γ, VASP relaxed eleven defect structures with PBEsol, and then, with r²SCAN+rVV10, the best at each charge that the defect held. A relaxation stops, often at its first step in the second functional, once it is predicted to gain under 4 meV more in the first or 8 meV in the second, and that gain is counted. One that runs out of steps may have up to 50 meV left. The size correction (after Kumagai and Oba) uses a static permittivity of 2.7 to 4.7 by axis. Of three sites it is on the one that is lowest at a charge of +1, by 1.20 and 3.40 eV in PBEsol. Its other charges were started only there, and on another site its levels may differ. Of the six sites that H has, only three were calculated.", "VASP then ran HSE06 on three of the defect's structures and on the perfect cell, with the atoms held. Those are the states that were stable in r²SCAN or might become so, and the hybrid hasn't tested any other charge. The valence-band top is the perfect cell's highest level, moved by r²SCAN's step from its k-point to the true top, and the gap of 2.8 eV is HSE06's by our DFT code.", "As the Fermi level rises through the gap, the defect's charge goes from +1 to 0, then −1. (+1/0) lies 0.75 eV above the valence-band top and 2.09 eV below the conduction-band bottom. (0/−1) lies 2.68 eV above the valence-band top and 0.15 eV below the conduction-band bottom.", "Counting from the valence-band top, the study from r²SCAN+rVV10's energies, in the same gap, has (+1/0) at 0.75 eV; (0/−1) at 2.42 eV.", "At a charge of +1, one O atom nearby moves 1.3 Å towards the site, and then has 1 C at 1.38 Å and 1 N at 1.46 Å, while one other O atom moves 1.1 Å towards the site. At a charge of 0, with one unpaired electron and 66% of the atoms' spin on one O, one N and two C, one O atom nearby moves 1.3 Å towards the site, and then has 1 C at 1.37 Å and 1 N at 1.52 Å, while one other O atom moves 1.1 Å towards the site. At a charge of −1, one O atom nearby moves 1.6 Å, into the empty site, and then has 1 C at 1.28 Å, while one other O atom moves 0.8 Å.", "At a charge of −1, HSE06 leaves a force of 0.9 eV/Å, net of any in the perfect cell, on an atom, so that state might gain up to some tenths of an eV by relaxing.", "HSE06 often makes so wide a gap too narrow, by a few tenths of an eV or, in the widest, by over 2 eV, so levels may lie further from one edge or both than is given, and one just inside the true gap may be missed.", "The remaining notes are on the crystal's structure and ground state.", "The crystal's relaxation moved far from the starting structure.", "Its volume ends 10% smaller and its cell's b ends 9% shorter than in the measured structure from which it began. The calculation leaves out thermal and zero-point expansion."], "on_the_method": {"known_error": "This sort of defect wasn't checked systematically, but donors' levels deeper than 0.1 eV were 0.3 eV from measured ones on average, and anion vacancies' 0.5 eV."}}, "run_times": {"this_property": ["Our DFT code, r²SCAN single point, 2 runs (44 atoms): 10 s (96 k-points) and 11 s (36 k-points) on 16 vCPUs (AMD EPYC).", "Our DFT code, r²SCAN single point with band energies, 3 runs (44 atoms): from 11 s (48 k-points, bands at 4 k-points) to 17 s (36 k-points, bands at 69 k-points) on 16 vCPUs, summing to 40 s.", "Our DFT code, HSE06 single point with band energies (44 atoms, 36 k-points, bands at 3 k-points): 4.1 min on 32 vCPUs (Intel Xeon).", "Our DFT code, r²SCAN DFPT Γ-point phonons, permittivity and Born charges with their ground state (44 atoms, 36 k-points, further k-points of its own for the field's response): 2.9 min on 16 vCPUs (Intel Xeon).", "pydefect, finite-size charge corrections, 12 runs: 2 to 3 s each on 4 vCPUs, summing to 28 s.", "Its runs, timed or not, include those on the perfect crystal, and the semilocal search for the defect's structures."]}}